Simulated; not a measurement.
{"formula": "Sn2(SO4)3", "space_group": "P-1", "property": "point defect", "of": {"defect": "O vacancy", "site": ["O", "2i", 0.3208, 0.3906, 0.8582]}, "method": {"name": "r²SCAN+rVV10 supercell at one k-point, searched from several starting structures in PBEsol, corrected for its size, and set against HSE06's band edges", "program": "VASP 6.6.1, with our DFT code for the band edges and the permittivity, and pydefect 0.10.1 for the correction", "known_error": "Seven anion vacancies' levels were 0.6 eV from measured ones on average; formation energies were 0.5 eV off for Schottky and Frenkel pairs, nearly all in halides, and a like calculation of neutral oxygen vacancies was 0.8 eV off."}, "notes": ["The remaining notes are on the crystal's structure and ground state.", "The gap in r²SCAN+rVV10 is typically 20 to 30% too narrow, by our tests."], "caution": "Some of these results are doubtful; see the notes after them.", "values": {"host_band_gap_eV": 4.62, "stable_charges": [2, 0], "further_charges_may_be_stable": true, "transition_levels": [{"charges": "+2/0", "above_valence_band_eV": 0.84, "below_conduction_band_eV": 3.77}], "formation_energy_with_fermi_level_at_valence_band_top_eV": {"+2": -1.01, "+1": 0.0, "0": 0.68}, "formation_energy_with_fermi_level_in_mid_gap_eV": 0.68, "growth_for_these_energies": {"favours_the_defect": "most", "chemical_potentials_from_elements_at_0_K_eV": {"O": -1.78}, "in_equilibrium_with": ["the phases into which the crystal would decompose, in its place", "elemental S", "solid SnO₂ from the Materials Project", "solid Sn(SO₄)₂ from the Materials Project"]}}, "structure": {"cell": {"a": 4.828, "b": 8.041, "c": 12.093, "alpha": 88.97, "beta": 86.57, "gamma": 73.51}, "sites": [["Sn", "1a", 0, 0, 0], ["Sn", "1b", 0, 0, 0.5], ["Sn", "2i", 0.2069, 0.4897, 0.2432], ["S", "2i", 0.1391, 0.8409, 0.7505], ["S", "2i", 0.3719, 0.289, 0.513], ["S", "2i", 0.3667, 0.2824, 0.9563], ["O", "2i", 0.0395, 0.6986, 0.7107], ["O", "2i", 0.0642, 0.0672, 0.157], ["O", "2i", 0.1186, 0.9751, 0.6612], ["O", "2i", 0.1901, 0.3638, 0.6081], ["O", "2i", 0.2048, 0.3621, 0.0552], ["O", "2i", 0.2842, 0.1395, 0.4661], ["O", "2i", 0.2966, 0.114, 0.9317], ["O", "2i", 0.3105, 0.7709, 0.0259], ["O", "2i", 0.3234, 0.7882, 0.4485], ["O", "2i", 0.3208, 0.3906, 0.8582], ["O", "2i", 0.3857, 0.4062, 0.4214], ["O", "2i", 0.4337, 0.7841, 0.7851]], "relaxed_in": "r²SCAN+rVV10", "starting_structure": "a calculated one from the Open Quantum Materials Database"}, "ground_state": {"method": "r²SCAN+rVV10", "program": "our DFT code", "energy_above_hull_meV_per_atom": 5, "magnetic_order": "none"}, "notes_on_the_results": {"notes": ["From another starting structure this defect rearranged the whole cell, so a lower form exists, its energies are upper limits, and its levels may be wrong.", "Charges from +2 to −2 were calculated, in a supercell of 102 atoms whose images lie 10.5 Å apart. There, at one mean-value k-point, away from Γ, VASP relaxed twelve defect structures with PBEsol, and then, with r²SCAN+rVV10, the best at each charge that the defect held. A relaxation stops, often at its first step in the second functional, once it is predicted to gain under 4 meV more in the first or 8 meV in the second, and that gain is counted. One that runs out of steps may have up to 50 meV left. The size correction (after Kumagai and Oba) uses a static permittivity of 7 to 23 by axis. Of three sites it is on the one that is lowest at a charge of 0, by 0.66 and 0.69 eV in PBEsol. Its other charges were started only there, and on another site its levels may differ. Of the twelve sites that O has, only three were calculated.", "Aligned by the mean electrostatic potential, HSE06's valence-band top lies 0.52 eV below r²SCAN+rVV10's, and its conduction-band bottom 0.38 eV above r²SCAN+rVV10's, whose gap is 3.72 eV with the supercell's settings. These values leave out spin–orbit coupling, which hardly changes the ground state's gap. Unless it is said below, a deep level stays put while those edges move, so its depth changes by that edge's shift.", "The level (+2/0) takes more than one electron at once (negative U), and there the charge +1 lies 0.17 eV higher.", "At a charge of 0, its nearest S (at first 1.45 Å away) moves about 0.1 Å inwards. At a charge of +2, one O atom nearby moves 1.1 Å, and then has 1 S at 1.55 Å, while 4 other O atoms move 0.6 to 1.0 Å. At a charge of −2, one O atom nearby moves 1.0 Å, and then has 1 S at 1.45 Å, while 3 other O atoms move 0.5 to 0.8 Å.", "These energies put the crystal 5 meV per atom above its competing phases of other formulas, which is within the functional's error, so it is taken as level with them, which narrows the chemical potentials' range or fixes them.", "The following capture's numbers are only for information, and aren't settled, since the energy of one of its two charges isn't. At a charge of −2 the defect can capture a hole from the valence-band top, which frees 2.64 eV. The atoms then move, by 11.2 amu^½ Å in mass-weighted distance, and give 1.57 eV to phonons, so the emission peaks at 1.06 eV. Of that relaxation, 0.13 eV is the correction for the cell's size, mostly for the ions' polarisation beyond it. The motion and its forces are only those within the cell. By the forces that set off that motion, the phonons' mean energy is 55 meV, and so the Huang–Rhys factor is 29. That makes the band 0.69 eV wide at half its height in the cold, and 0.78 eV at 300 K. The two states' parabolas cross 0.18 eV up, which is the classical barrier to capture without light. Any error in HSE06's gap passes into these energies. This capture is at the level (−1/−2), 2.64 eV above the valence-band top and 1.98 eV below the conduction-band bottom. That isn't among the levels above, since the state at a charge of −1 misses being stable by 0.43 eV where it comes nearest. In that state, with one unpaired electron and 47% of the atoms' spin on one Sn, its nearest S (at first 1.45 Å away) moves about 0.05 Å inwards.", "At a charge of −2, but for the move of the conduction-band bottom to HSE06's, electrons are bound hardly more deeply than in the perfect crystal, if at all, and may lie on the host. So that charge isn't counted. Whether a charge more negative than 0 is stable isn't known, since that turns on an energy that this method can't give.", "These numbers aren't settled, and are only for information. With the Fermi level at the valence-band top, the formation energy came out at 4.18 eV at a charge of −1 and 6.82 eV at −2. Counted from the valence-band top, the runs put the level (0/−2) at 3.07 eV.", "O₂ is taken as no richer than at 1000 K and 1 bar, and all else is at 0 K. With the Fermi level less than 0.51 eV above the valence-band top its energy is below zero, so it would form until it had pushed the Fermi level back.", "By this method, the last hole at a charge of +2 is bound hardly more deeply, if at all, than one that traps itself in the perfect crystal, which gains 1.07 eV with its self-interaction avoided. So it may belong or pass to the host, and that charge may not be stable. Only the nearest neighbours are listed, so longer bonds may be left out. HSE06 often makes so wide a gap too narrow, by a few tenths of an eV or, in the widest, by over 2 eV, so levels may lie further from one edge or both than is given, and one just inside the true gap may be missed. The edges' error also passes into the formation energies of charged states, and of those with a shallow or localised carrier.", "The remark that a lower form exists rests on runs at a charge of +4 and −4, beyond the charges that were calculated here. So a further charge may be stable, but that doesn't show a lower form at any of these."]}, "run_times": {"this_property": ["Our DFT code, r²SCAN single point, 2 runs (34 atoms): 9 s (24 k-points) and 26 s (96 k-points) on 16 vCPUs (AMD EPYC).", "Our DFT code, r²SCAN single point with band energies, 4 runs (34 atoms): from 18 s (48 k-points, bands at 4 k-points) to 66 s (24 k-points, bands at 74 k-points) on 16 vCPUs (AMD EPYC), summing to 2.2 min.", "Our DFT code, HSE06 single point with band energies (34 atoms, 16 k-points, bands at 5 k-points): 4.7 min on 16 vCPUs (AMD EPYC).", "Our DFT code, r²SCAN DFPT Γ-point phonons, permittivity and Born charges with their ground state (34 atoms, 24 k-points, further k-points of its own for the field's response): 2.3 min on 16 vCPUs (AMD EPYC).", "pydefect, finite-size charge corrections, 14 runs: 2 to 4 s each on 4 vCPUs (AMD EPYC), summing to 42 s.", "Its runs, timed or not, include those on the perfect crystal, and any on an element, but not those behind its hull of competing phases."]}}